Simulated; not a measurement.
{"formula": "Mo5Si3", "space_group": "I4/mcm", "property": "relaxed structure and ground state", "method": {"name": "r²SCAN+D3", "program": "dft", "in_general": "The crystal is relaxed with density functional theory in a plane-wave PAW code, using r²SCAN+D3, with spin. That is r²SCAN, a meta-GGA functional, with the D3(BJ) correction for dispersion forces. DFT starts from a learned potential's guess (PET-MAD or PET-OMat) where that lies near the starting structure, and from the starting structure too where the guess goes far. A few collinear magnetic orders are tried wherever a moment survives, and the relaxation keeps the starting symmetry unless such an order lowers it. All this is at 0 K, for perfectly ordered crystals, without zero-point energy, spin–orbit coupling or a Hubbard U. D3 adds an attraction between pairs of atoms, whose strength goes by their elements and their numbers of neighbours. It is used with Becke–Johnson damping and without its three-body term. D4 has one, but its pair terms differ too, since they depend on charges and have other fitted numbers. In the binding between layers, chains or molecules, that difference outweighed the triples in about half of 38 crystals that we compared. For some elements the pairs' strength can change abruptly with the number of neighbours, which put steps of up to 75 meV per atom in the energies of their measured crystals as we scaled the cells. Such steps turned up with Cr, Mn, Fe, Co, Ni, Ge, Mo, Tc, Ru, Pd, In, Sn, W, Re, Tl and Pb, though seldom with some of them."}, "notes": ["The dispersion term of r²SCAN+D3 can change abruptly with an atom's number of neighbours. As we scaled measured crystals' cells, this put steps of up to 13 meV per atom in the energies of some with Mo. We didn't check this crystal or its elements' references for such a step. One could make its cell and energy wrong."], "structure": {"cell": {"a": 9.6, "c": 4.87}, "sites": [["Mo", "4b", 0, 0.5, 0.25], ["Mo", "16k", 0.0768, 0.2239, 0], ["Si", "4a", 0, 0, 0.25], ["Si", "8h", 0.1673, 0.6673, 0]], "relaxed_in": "r²SCAN+D3", "starting_structure": "a measured one from the Crystallography Open Database", "before_relaxation": {"space_group": "I4/mcm", "cell": {"a": 9.62, "c": 4.9}, "sites": [["Mo", "4b", 0, 0.5, 0.25], ["Mo", "16k", 0.074, 0.223, 0], ["Si", "4a", 0, 0, 0.25], ["Si", "8h", 0.17, 0.67, 0]]}}, "values": {"volume_Å3_per_atom": 14.02, "density_g_per_cm3": 8.35, "formation_energy_eV_per_atom": -0.44, "band_gap_eV": 0.0, "magnetic_order": "none"}, "measured": ["Measured at an unlisted temperature: a = 9.620 Å and c = 4.900 Å (Acta Chemica Scandinavica 9, 1107, 1955; COD 1537674). The relaxed volume is 1.0% smaller. In the measured cell, the relaxed fractional coordinates put every atom within 0.04 Å of its measured place."], "notes_on_the_results": {"notes": ["Relaxed Mo₅Si₃: space group I4/mcm, 16 atoms in the primitive cell, 14.02 Å³ per atom, 8.35 g/cm³", "Neighbours: Mo1 has 10 Mo (2 at 2.43 and 8 at 3.01 Å) and 4 Si at 2.58 Å. Mo2 has 6 Si at 2.52 to 2.79 Å and 9 Mo at 2.71 to 3.21 Å. Si1 has 2 Si at 2.43 Å and 8 Mo at 2.58 Å. Si2 has 10 Mo at 2.52 to 2.79 Å.", "Formation energy: −0.440 eV per atom, from bcc Mo (space group Im-3m) and Si (space group Fd-3m).", "Magnetism: no moments. No lower state came from starting with parallel spins.", "Band gap (r²SCAN+D3): none, so it is a metal. The density of states at the Fermi level, averaged over about 0.1 eV, is 0.49 per eV per atom."]}, "run_times": {"this_calculation": ["The learned potential PET-MAD, first guess at the structure, which DFT may not use (16 atoms): 11 s on 4 vCPUs (AMD EPYC).", "r²SCAN+D3 single point, 5 runs (16 atoms): from 7 s (160 k-points, light settings) to 12 s (375 k-points) on 4 vCPUs (AMD EPYC), summing to 50 s.", "r²SCAN+D3 relaxation, 2 runs (16 atoms): 6 s (160 k-points, 5 steps) and 8 s (375 k-points, 4 steps) on 16 vCPUs (AMD EPYC).", "r²SCAN+D3 single point with band energies (16 atoms, 192 k-points, bands at 129 k-points): 10 s on 16 vCPUs (AMD EPYC).", "s-dftd3, D3 dispersion energies at several volumes (16 atoms): 1 s on 4 vCPUs (AMD EPYC).", "Together these used 11 vCPU-minutes."]}}